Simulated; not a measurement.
{"formula": "Sr2ZnAsN", "space_group": "P2_1/m", "property": "band gap under pressure", "method": {"name": "r²SCAN, from cells of slightly less and more volume with the shape and atoms relaxed, at 0 K", "program": "dft", "known_error": "In our tests of r²SCAN on nine mostly stiff crystals without moments, the gap's dE/d ln V was on average 1.0 eV from the measured one and its dE/dP 7 meV per GPa, though a soft crystal's error per GPa can be many times that."}, "caution": "Some of these results are doubtful; see the notes after them.", "structure": {"cell": {"a": 6.885, "b": 4.024, "c": 8.589, "beta": 108.11}, "sites": [["Sr", "2e", 0.1851, 0.25, 0.3767], ["Sr", "2e", 0.2015, 0.25, 0.9665], ["Zn", "2e", 0.5355, 0.25, 0.751], ["As", "2e", 0.6789, 0.25, 0.3008], ["N", "2e", 0.8265, 0.25, 0.8278]], "relaxed_in": "r²SCAN", "starting_structure": "a calculated one from the Alexandria database"}, "values": {"gap_slope_with_pressure_meV_per_GPa": -14.6, "gap_slope_with_log_volume_eV": 0.81, "least_direct_gap_slope_with_log_volume_eV": -4.3, "hydrostatic_bulk_modulus_GPa": 55.4}, "ground_state": {"method": "r²SCAN", "program": "dft", "energy_above_hull_meV_per_atom": 0, "band_gap_eV": 1.09, "magnetic_order": "none"}, "notes_on_the_results": {"notes": ["With 2% less and more volume (steps of 0.02 in ln V), and the shape and atoms relaxed, the pressure changes by +1.16 and −1.06 GPa, which is a bulk modulus of 55.4 GPa. Each 1% of volume changes a by 0.33%, b by 0.25% and c by 0.45%, and the angles too.", "The r²SCAN gap changes by −17 meV when squeezed and by +15 meV when stretched, so dE/d ln V is 0.81 eV and dE/dP is −14.6 meV per GPa.", "The least direct gap changes by +87 meV when squeezed and by −85 meV when stretched, so its dE/d ln V is −4.30 eV and its dE/dP is 77.6 meV per GPa.", "A slope of under 1 eV in the volume is within the method's error, so even its sign is unsure.", "The remaining notes are on the crystal's structure and ground state.", "At its size, the gap in r²SCAN is typically 20 to 40% too narrow, by our tests, and can be under half the real one."]}, "run_times": {"this_property": ["r²SCAN relaxation in a fixed cell, 7 runs (10 atoms, 168 k-points): from 9 s (1 step) to 22 s (4 steps) on 16 vCPUs, summing to 99 s.", "r²SCAN single point with band energies, 3 runs (10 atoms, bands at 57 k-points): from 15 s (48 k-points) to 15 s (36 k-points) on 4 vCPUs (AMD EPYC), summing to 45 s.", "Together these used 29 vCPU-minutes."]}}